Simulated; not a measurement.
{"material": "amorphous SiO₂/largely crystalline HfO₂ with an oxide layer of 75% V and 25% Y", "family": "dipole layers between amorphous silica and largely crystalline hafnia", "design": {"dopant": "V", "codopant": "Y", "share": 25}, "added_cations_1e14_per_cm2": {"V": 5.44, "Y": 1.81}, "method": "Learned potentials made this structure. NEP89 quenched the two films, and PET-MAD relaxed them, and then, with every mass set to 25 u, melted the middle of the stack at 5000 K, held it at 3200 K for 4.5 ps, cooled it to 1400 K in 9 ps and then to 100 K, and relaxed it. r²SCAN at 500 eV (PAW, Γ point, dipole correction) then relaxed it for up to 12 steps, towards 0.12 eV/Å. Atoms tagged 0 stayed where the potentials put them, and those tagged 2 moved as one body. The undoped stacks' and crystalline oxides' values were calculated beforehand in the DFT code, with the same PAW files. A threshold shift is the vacuum step of a blank, which is the same stack with a layer of HfO₂, less this stack's.", "check_against_measurements": "This method missed its check: for six elements, differences between mean shifts were 0.32 V off, where 0.25 was allowed and predicting no change gives 0.44. That supports a large change's direction, and not its size. The other quantities are unchecked. No measured shift was compared for V. Measured with Y alone, in other stacks: −0.14 V for 0.1 nm of its oxide, and −0.22 V for 0.7 nm (Zheng et al., IEEE Transactions on Electron Devices, 2022).", "limits": "There is no silicon channel, gate metal or fixed charge, and the layer was put at the interface by hand. The potentials have no explicit long-range electrostatics. PET-MAD's energies favour large dipoles more than r²SCAN's do, so it probably exaggerates differences between layers. The slab's free faces can set its gap. The melt's height is fixed by an assumed volume for each oxide, which the added thickness mostly repeats.", "note": "This is one small glass. Its step scatters from glass to glass by 0.6 to 1.2 V, depending on the layer, so only the mean of many is a prediction. A state's shares are as the DFT code divides it among the atoms, and another division would give other shares.", "zero_of_the_shifts": "The blank only adds HfO₂ to HfO₂, which should shift nothing, yet its vacuum step lies 0.26 ± 0.05 V from that of the stack with no layer, for an unknown cause. So the zero of these shifts is unsure by about that much, and those from the blank were mostly more negative than the measured ones.", "threshold_shift_of_all_cells_V": {"mean": -0.318, "standard_error": 0.074, "cells": 126, "mean_from_the_stack_with_no_layer": -0.05}, "r2SCAN": {"vacuum_step_hafnia_less_silica_eV": 0.181, "slab_gap_eV": 1.583, "highest_filled_state_shares": {"O": 0.95, "Si": 0.0, "Hf": 0.05, "V": 0.0, "Y": 0.0}, "lowest_empty_state_shares": {"O": 0.27, "Si": 0.01, "Hf": 0.02, "V": 0.7, "Y": 0.0}, "threshold_shift_V": -1.731, "largest_force_left_eV_per_angstrom": 0.723, "dopants": {"V": {"effective_coordination_number": 3.63, "oxygen_bond_angstrom": 1.707, "share_of_its_oxygens_on_Si": 0.21, "share_of_its_oxygens_on_Hf": 0.54}, "Y": {"effective_coordination_number": 5.39, "oxygen_bond_angstrom": 2.251, "share_of_its_oxygens_on_Si": 0.08, "share_of_its_oxygens_on_Hf": 0.58}}, "Si_O_Si_bridges": 45, "oxygens_on_one_Si": 6, "O_O_bonds": 0}, "structure_from_the_learned_potentials": {"cell_angstrom": [10.5, 10.5, 30.0], "elements": "O O Si O O O O O O O Si O O O Si Si O O Si Si O O Si Si O O Si O Si Si O Si Si Si Si Si O Si Si O Si O Si O O O O O Si O O O O O O Si O O O O O O O Si O O Si O O O O O Hf O O Hf O O O O O Hf Hf Hf O Hf O O O O Hf O O O Hf O O Hf Hf O O O O O O O Hf O O O Hf Hf Hf O O O O O O O O Hf O O O Hf Hf Hf O Hf O Hf O O Hf O O O O Hf Hf Hf O O O O O O O V O O O O O V O V V Y V V O O O O Y O O O", "tags": "01011101001011010000100101111100011100000000010100001111011111011111100021121221221111222221221111221121121221112112212122112112122221121122122111111111111111111111111111", "positions_angstrom": [[8.918, 8.432, 8.43], [3.257, 10.249, 12.276], [9.775, 1.052, 7.196], [7.776, 10.209, 10.151], [10.476, 6.67, 12.151], [5.493, 0.727, 11.107], [4.837, 8.443, 8.028], [3.628, 9.214, 15.074], [6.283, 1.078, 8.644], [0.777, 1.049, 6.609], [5.983, 7.389, 11.103], [5.702, 6.305, 5.6], [0.875, 0.498, 11.231], [4.959, 6.715, 10.034], [7.134, 6.383, 6.472], [1.687, 0.003, 12.547], [3.78, 4.45, 5.345], [2.109, 9.531, 5.484], [1.842, 8.138, 6.326], [5.511, 2.351, 7.998], [9.58, 8.784, 11.166], [2.535, 3.349, 7.298], [4.111, 5.93, 5.995], [8.792, 3.374, 10.44], [6.579, 3.515, 7.775], [0.995, 9.101, 12.928], [0.492, 1.436, 9.981], [3.845, 5.128, 12.065], [10.184, 8.208, 12.566], [8.476, 8.768, 9.974], [4.159, 5.885, 7.619], [8.142, 3.76, 7.498], [2.794, 3.078, 8.868], [3.133, 2.104, 13.783], [2.629, 4.154, 11.645], [10.198, 5.129, 12.416], [8.94, 2.442, 6.897], [2.239, 0.499, 6.182], [9.228, 8.556, 6.839], [8.087, 7.658, 6.07], [5.133, 6.892, 8.462], [8.111, 5.044, 6.472], [3.501, 2.99, 6.034], [4.367, 2.756, 9.067], [4.866, 2.257, 6.524], [10.233, 2.693, 10.63], [2.849, 6.98, 5.676], [6.185, 3.992, 13.124], [3.508, 9.333, 8.357], [3.264, 0.193, 7.463], [6.653, 6.576, 8.014], [2.259, 8.384, 7.894], [7.392, 7.656, 10.399], [1.143, 4.441, 12.259], [3.083, 2.722, 12.274], [4.429, 10.013, 11.228], [0.204, 7.961, 6.382], [2.468, 4.186, 10.02], [7.572, 2.324, 10.655], [6.219, 6.352, 12.283], [5.293, 8.727, 11.675], [4.789, 5.92, 14.37], [8.663, 4.085, 9.008], [6.801, 0.968, 10.179], [3.581, 9.753, 9.88], [8.891, 4.526, 11.598], [5.178, 5.303, 12.981], [1.868, 1.819, 9.263], [1.806, 1.098, 13.784], [9.102, 10.183, 6.587], [2.8, 1.732, 5.251], [9.939, 0.973, 8.816], [10.298, 8.063, 24.322], [6.679, 10.496, 18.964], [8.212, 2.067, 17.486], [6.797, 2.815, 24.324], [2.642, 3.457, 17.634], [1.55, 4.108, 24.696], [3.298, 1.34, 22.935], [4.946, 7.985, 20.13], [10.296, 9.314, 22.738], [3.298, 2.813, 24.322], [2.743, 9.393, 17.04], [8.579, 6.828, 18.147], [1.24, 3.119, 20.029], [6.756, 9.22, 20.58], [8.548, 1.669, 24.749], [3.298, 6.59, 22.937], [6.799, 6.59, 22.936], [8.546, 9.358, 24.696], [8.548, 5.477, 23.224], [10.258, 1.094, 18.882], [10.299, 6.592, 22.933], [1.547, 1.667, 24.747], [5.078, 1.224, 18.675], [0.179, 3.531, 16.109], [6.563, 2.513, 19.476], [10.162, 4.423, 20.494], [3.298, 8.064, 24.324], [5.047, 1.667, 24.748], [6.751, 6.744, 17.252], [8.197, 2.361, 13.92], [10.297, 1.341, 22.936], [5.034, 10.45, 21.098], [1.732, 0.655, 17.303], [5.048, 6.917, 24.748], [3.165, 4.126, 20.588], [6.797, 9.313, 22.74], [10.297, 4.064, 22.742], [8.479, 5.414, 21.162], [8.372, 1.304, 19.515], [7.15, 3.738, 17.535], [6.799, 8.062, 24.323], [1.916, 8.074, 18.464], [3.707, 2.325, 19.772], [5.044, 4.108, 24.697], [8.544, 4.11, 24.698], [7.388, 4.256, 15.574], [6.798, 1.34, 22.936], [8.306, 10.494, 21.03], [8.55, 6.917, 24.749], [5.048, 0.227, 23.223], [8.769, 2.904, 20.652], [1.822, 0.16, 20.955], [3.297, 4.064, 22.738], [1.764, 1.294, 19.33], [6.945, 4.208, 20.623], [1.546, 0.228, 23.221], [5.02, 4.899, 21.143], [5.047, 5.478, 23.224], [5.047, 9.358, 24.697], [8.546, 0.229, 23.223], [6.797, 4.062, 22.74], [1.908, 7.808, 20.966], [3.38, 9.285, 20.678], [1.546, 9.358, 24.694], [8.566, 4.702, 18.649], [7.707, 7.756, 19.666], [3.298, 9.312, 22.739], [10.298, 2.814, 24.324], [5.006, 6.609, 18.617], [1.547, 5.478, 23.224], [1.546, 6.917, 24.748], [3.464, 10.337, 18.915], [0.005, 6.272, 19.325], [4.525, 1.256, 14.023], [3.148, 5.814, 19.309], [4.333, 5.359, 16.891], [9.685, 6.152, 16.496], [3.803, 3.786, 16.58], [6.22, 9.512, 14.901], [9.697, 10.462, 15.288], [3.197, 3.229, 14.943], [1.076, 8.718, 15.996], [9.387, 8.13, 13.992], [4.843, 10.407, 15.112], [6.066, 4.921, 18.913], [7.759, 3.873, 13.952], [9.928, 8.85, 15.604], [10.254, 1.53, 16.662], [1.647, 6.864, 19.623], [0.038, 5.099, 15.482], [9.039, 8.556, 17.039], [1.506, 5.278, 21.133], [5.22, 2.814, 17.207], [4.299, 8.005, 17.325], [5.47, 7.439, 15.589], [9.493, 4.875, 13.896], [4.622, 0.349, 16.761], [1.454, 5.728, 15.098]]}, "structure_after_r2SCAN": {"cell_angstrom": [10.5, 10.5, 30.0], "elements": "O O Si O O O O O O O Si O O O Si Si O O Si Si O O Si Si O O Si O Si Si O Si Si Si Si Si O Si Si O Si O Si O O O O O Si O O O O O O Si O O O O O O O Si O O Si O O O O O Hf O O Hf O O O O O Hf Hf Hf O Hf O O O O Hf O O O Hf O O Hf Hf O O O O O O O Hf O O O Hf Hf Hf O O O O O O O O Hf O O O Hf Hf Hf O Hf O Hf O O Hf O O O O Hf Hf Hf O O O O O O O V O O O O O V O V V Y V V O O O O Y O O O", "tags": "01011101001011010000100101111100011100000000010100001111011111011111100021121221221111222221221111221121121221112112212122112112122221121122122111111111111111111111111111", "positions_angstrom": [[8.918, 8.432, 8.43], [3.171, 10.173, 12.286], [9.775, 1.052, 7.196], [7.74, 10.181, 10.148], [10.399, 6.656, 12.279], [5.462, 0.7, 11.12], [4.837, 8.443, 8.028], [2.95, 9.354, 15.125], [6.283, 1.078, 8.644], [0.777, 1.049, 6.609], [5.917, 7.357, 11.156], [5.702, 6.305, 5.6], [0.848, 0.367, 11.124], [4.941, 6.696, 10.032], [7.134, 6.383, 6.472], [1.582, -0.064, 12.503], [3.78, 4.45, 5.345], [2.109, 9.531, 5.484], [1.842, 8.138, 6.326], [5.511, 2.351, 7.998], [9.552, 8.705, 11.113], [2.535, 3.349, 7.298], [4.111, 5.93, 5.995], [8.79, 3.353, 10.442], [6.579, 3.515, 7.775], [0.856, 9.073, 12.948], [0.493, 1.414, 9.972], [3.769, 5.1, 12.044], [10.038, 8.2, 12.579], [8.418, 8.73, 9.968], [4.159, 5.885, 7.619], [8.142, 3.76, 7.498], [2.794, 3.078, 8.868], [2.83, 2.162, 13.717], [2.539, 4.156, 11.608], [10.126, 5.11, 12.481], [8.94, 2.442, 6.897], [2.239, 0.499, 6.182], [9.228, 8.556, 6.839], [8.087, 7.658, 6.07], [5.133, 6.892, 8.462], [8.111, 5.044, 6.472], [3.501, 2.99, 6.034], [4.367, 2.756, 9.067], [4.866, 2.257, 6.524], [10.225, 2.654, 10.649], [2.849, 6.98, 5.676], [6.087, 3.938, 13.081], [3.508, 9.333, 8.357], [3.264, 0.193, 7.463], [6.653, 6.576, 8.014], [2.259, 8.384, 7.894], [7.324, 7.634, 10.434], [1.075, 4.456, 12.263], [2.939, 2.688, 12.174], [4.38, 9.994, 11.257], [0.204, 7.961, 6.382], [2.415, 4.208, 9.977], [7.568, 2.298, 10.655], [6.084, 6.352, 12.382], [5.229, 8.703, 11.71], [4.56, 5.721, 14.448], [8.663, 4.085, 9.008], [6.774, 0.948, 10.19], [3.579, 9.753, 9.877], [8.864, 4.5, 11.604], [5.058, 5.247, 13.029], [1.872, 1.818, 9.267], [1.561, 1.104, 13.645], [9.102, 10.183, 6.587], [2.8, 1.732, 5.251], [9.939, 0.973, 8.816], [9.178, 8.464, 24.236], [5.61, 10.886, 18.868], [7.155, 2.508, 17.44], [5.677, 3.216, 24.238], [1.86, 3.63, 17.436], [0.43, 4.51, 24.61], [2.177, 1.741, 22.848], [3.814, 8.341, 20.344], [9.176, 9.716, 22.652], [2.178, 3.215, 24.236], [1.965, 9.754, 17.107], [7.655, 7.183, 18.023], [0.181, 3.555, 19.847], [5.598, 9.611, 20.467], [7.428, 2.071, 24.662], [2.177, 6.992, 22.85], [5.679, 6.991, 22.85], [7.426, 9.76, 24.61], [7.428, 5.879, 23.137], [9.192, 1.433, 18.773], [9.178, 6.994, 22.846], [0.426, 2.069, 24.66], [4.077, 1.731, 18.593], [-0.68, 3.755, 16.463], [5.477, 2.824, 19.582], [9.058, 4.823, 20.297], [2.178, 8.465, 24.237], [3.927, 2.069, 24.662], [6.184, 6.589, 16.875], [8.037, 2.416, 14.357], [9.177, 1.742, 22.85], [3.955, 10.84, 21.01], [0.683, 0.864, 17.218], [3.928, 7.319, 24.662], [2.053, 4.527, 20.519], [5.677, 9.715, 22.654], [9.177, 4.466, 22.656], [7.374, 5.789, 21.031], [7.306, 1.677, 19.436], [6.288, 4.336, 17.362], [5.679, 8.464, 24.237], [1.195, 8.625, 18.717], [2.658, 2.782, 19.705], [3.923, 4.51, 24.611], [7.424, 4.511, 24.612], [7.101, 4.538, 15.434], [5.678, 1.742, 22.85], [7.201, 10.827, 20.925], [7.43, 7.319, 24.662], [3.927, 0.629, 23.137], [7.732, 3.295, 20.538], [0.726, 0.605, 20.83], [2.177, 4.465, 22.652], [0.708, 1.7, 19.177], [5.859, 4.5, 20.628], [0.426, 0.63, 23.135], [3.936, 5.359, 20.994], [3.927, 5.88, 23.138], [3.927, 9.759, 24.61], [7.426, 0.63, 23.137], [5.677, 4.464, 22.654], [0.741, 8.222, 21.076], [2.244, 9.704, 20.583], [0.426, 9.76, 24.608], [7.866, 5.076, 18.469], [6.258, 8.019, 19.292], [2.178, 9.714, 22.653], [9.178, 3.215, 24.238], [4.066, 6.993, 18.879], [0.427, 5.88, 23.138], [0.426, 7.319, 24.662], [2.5, 10.842, 18.865], [-1.03, 6.889, 19.282], [4.2, 1.327, 14.078], [2.109, 6.236, 19.301], [3.504, 5.766, 16.946], [9.157, 6.485, 16.397], [2.942, 4.212, 16.409], [5.554, 9.53, 15.293], [9.22, 10.486, 15.191], [2.685, 3.344, 14.781], [0.448, 8.754, 16.081], [9.071, 8.196, 13.881], [4.21, 10.493, 15.239], [5.289, 5.338, 18.869], [7.61, 3.93, 14.0], [9.35, 8.894, 15.575], [9.113, 1.705, 16.554], [0.609, 7.309, 19.723], [-0.446, 5.226, 15.716], [8.273, 8.801, 16.955], [0.385, 5.715, 21.012], [4.407, 3.296, 17.092], [3.59, 8.33, 17.491], [4.534, 7.433, 15.673], [9.393, 4.848, 13.945], [3.71, 0.676, 16.744], [1.156, 5.534, 15.587]]}, "run_times": ["melt and quench of 2 cells with the learned potential PET-MAD, 64 runs (170 atoms): 2,615 to 6,395 s each on 4 vCPUs (AMD EPYC, Intel Xeon).", "r²SCAN relaxation, 128 runs (170 atoms): 99 to 728 s each on 16 vCPUs (AMD EPYC, Intel Xeon).", "HSE06 single point, 4 runs (170 atoms): 606 to 1,028 s each on 16 vCPUs (AMD EPYC, Intel Xeon)."]}